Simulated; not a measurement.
{"formula": "Sc2MgP2", "space_group": "P4/mbm", "property": "relaxed structure and formation energy", "method": {"name": "r²SCAN", "program": "dft", "known_error": "On compounds other than oxides and halides in our tests, it missed measured formation enthalpies by 0.06 eV per atom and volumes by 1.6% on average. Its competing phases and elements may have used any of our builds. Put on one zero, their energies agreed within 0.13 meV per atom in nine of ten, but about one magnetic run in fifty ended in another state."}, "notes": ["A learned potential took the relaxation's first steps, and DFT finished it. No distortion of lower symmetry was looked for, except any that an order of spins or orbitals brings, so the crystal may be unstable against one.", "The hull is built from a list of measured and predicted phases of these elements, in the same method. Most of those were relaxed by a learned potential and then loosely by DFT, which in a few left the potential's cell as it was.", "In our tests the cohesive energies of 22 transition metals missed by 0.4 eV per atom on average, and a compound carries its elements' errors in proportion.", "The states at the Fermi level are averaged over about 0.1 eV.", "The formation energy is relative to hcp Sc (ferromagnetic in r²SCAN, unlike the real metal; the moments lower that metal by about 40 meV per Sc atom), hcp Mg and black P (measured enthalpies usually start from red P or else from white P, which lies higher).", "Our list of phases has no other structure of this formula, so none was compared."], "structure": {"cell": {"a": 7.054, "c": 3.572}, "sites": [["Sc", "4g", 0.1538, 0.6538, 0], ["Mg", "2b", 0, 0, 0.5], ["P", "4h", 0.3468, 0.8468, 0.5]], "relaxed_in": "r²SCAN", "before_relaxation": {"source": "a calculated one from the Alexandria database", "space_group": "P4/mbm", "cell": {"a": 7.063, "c": 3.57}, "sites": [["Sc", "4g", 0.1541, 0.6541, 0], ["Mg", "2b", 0, 0, 0.5], ["P", "4h", 0.3485, 0.8485, 0.5]]}}, "values": {"formation_energy_eV_per_atom": -1.225, "energy_above_hull_meV_per_atom": 129, "cohesive_energy_eV_per_atom": 4.53, "band_gap_eV": 0.0, "states_at_fermi_level_per_eV_per_atom": 0.11, "unenhanced_sommerfeld_coefficient_mJ_per_K2_per_mol_of_atoms": 0.27, "density_g_per_cm3": 3.29, "volume_Å3_per_atom": 17.77, "magnetic_order": "none", "dimensions_of_bonding": 3, "is_polar": false, "nearest_neighbours_Å": {"Sc–P": 2.63, "Mg–P": 2.67}, "neighbours": {"Sc": "6 P (2 at 2.63 and 4 at 2.81 Å), 3 Sc (1 at 3.07 and 2 at 3.57 Å) and 4 Mg at 3.21 Å [distorted ScP₆ trigonal prism]", "Mg": "4 P at 2.67 Å and 8 Sc at 3.21 Å", "P": "6 Sc (2 at 2.63 and 4 at 2.81 Å) and 2 Mg at 2.67 Å"}, "shortest_distances_of_other_pairs_Å": {"Mg–Mg": 3.57}, "lowest_mixture_of_other_formulas": [{"formula": "ScP", "space_group": "Fm-3m", "share_of_atoms": 0.8, "formation_energy_eV_per_atom": -1.693, "structure_is_from": "the Materials Project"}, {"formula": "Mg", "share_of_atoms": 0.2}], "energy_above_that_mixture_meV_per_atom": 129}, "notes_on_the_results": {"notes": ["Through its 6 P, Sc shares faces with 3 Sc, edges with 6 Sc and 4 Mg, and corners with 8 Sc (Sc–P–Sc 146°) and 4 Mg. Through its 4 P, Mg shares edges with 8 Sc, and corners with 8 Sc and 4 Mg (Mg–P–Mg 138°).", "No lower state came from starting with parallel spins.", "It has no gap, as the valence and conduction bands overlap, by at least 0.48 eV."]}, "run_times": {"relaxation_and_ground_state": ["The learned potential PET-MAD, first guess at the structure, which DFT may not use (10 atoms): 13 s on 4 vCPUs (Intel Xeon).", "r²SCAN single point, 5 runs (10 atoms): from 5 s (180 k-points, light settings) to 10 s (180 k-points, spin-polarised, light settings) on 4 vCPUs, summing to 38 s.", "r²SCAN relaxation (10 atoms, 216 k-points, 4 steps): 9 s on 4 vCPUs (AMD EPYC).", "r²SCAN single point with band energies, 2 runs (10 atoms, 252 k-points): 6 s (bands at 138 k-points) and 8 s (bands at 407 k-points) on 16 vCPUs (AMD EPYC).", "r²SCAN single point with band energies, 2 runs (10 atoms, 252 k-points): 7 s (bands at 5 k-points) and 10 s (bands at 21 k-points) on 4 vCPUs (AMD EPYC).", "Together these used 8.9 vCPU-minutes."]}}